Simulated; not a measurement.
{"material": "amorphous SiO₂/largely crystalline HfO₂ with an oxide layer of 75% Ca and 25% Li", "family": "dipole layers between amorphous silica and largely crystalline hafnia", "design": {"dopant": "Ca", "codopant": "Li", "share": 25}, "added_cations_1e14_per_cm2": {"Ca": 5.44, "Li": 1.81}, "method": "Learned potentials made this structure. NEP89 quenched the two films, and PET-MAD relaxed them, and then, with every mass set to 25 u, melted the middle of the stack at 5000 K, held it at 3200 K for 4.5 ps, cooled it to 1400 K in 9 ps and then to 100 K, and relaxed it. r²SCAN at 500 eV (PAW, Γ point, dipole correction) then relaxed it for up to 12 steps, towards 0.12 eV/Å. Atoms tagged 0 stayed where the potentials put them, and those tagged 2 moved as one body. The undoped stacks' and crystalline oxides' values were calculated beforehand in the DFT code, with the same PAW files. A threshold shift is the vacuum step of a blank, which is the same stack with a layer of HfO₂, less this stack's.", "check_against_measurements": "This method missed its check: for six elements, differences between mean shifts were 0.32 V off, where 0.25 was allowed and predicting no change gives 0.44. That supports a large change's direction, and not its size. The other quantities are unchecked. No measured shift was compared for Ca. No measured shift was compared for Li.", "limits": "There is no silicon channel, gate metal or fixed charge, and the layer was put at the interface by hand. The potentials have no explicit long-range electrostatics. PET-MAD's energies favour large dipoles more than r²SCAN's do, so it probably exaggerates differences between layers. The slab's free faces can set its gap. The melt's height is fixed by an assumed volume for each oxide, which the added thickness mostly repeats.", "note": "This is one small glass. Its step scatters from glass to glass by 0.6 to 1.2 V, depending on the layer, so only the mean of many is a prediction. A state's shares are as the DFT code divides it among the atoms, and another division would give other shares.", "zero_of_the_shifts": "The blank only adds HfO₂ to HfO₂, which should shift nothing, yet its vacuum step lies 0.26 ± 0.05 V from that of the stack with no layer, for an unknown cause. So the zero of these shifts is unsure by about that much, and those from the blank were mostly more negative than the measured ones.", "threshold_shift_of_all_cells_V": {"mean": -0.834, "standard_error": 0.082, "cells": 124, "mean_from_the_stack_with_no_layer": -0.563}, "r2SCAN": {"vacuum_step_hafnia_less_silica_eV": -0.441, "slab_gap_eV": 4.307, "highest_filled_state_shares": {"O": 0.94, "Si": 0.02, "Hf": 0.02, "Ca": 0.02, "Li": 0.0}, "lowest_empty_state_shares": {"O": 0.58, "Si": 0.06, "Hf": 0.12, "Ca": 0.21, "Li": 0.02}, "threshold_shift_V": -1.108, "largest_force_left_eV_per_angstrom": 0.102, "dopants": {"Ca": {"effective_coordination_number": 4.45, "oxygen_bond_angstrom": 2.325, "share_of_its_oxygens_on_Si": 0.56, "share_of_its_oxygens_on_Hf": 0.44}, "Li": {"effective_coordination_number": 3.02, "oxygen_bond_angstrom": 1.986, "share_of_its_oxygens_on_Si": 0.71, "share_of_its_oxygens_on_Hf": 0.43}}, "Si_O_Si_bridges": 42, "oxygens_on_one_Si": 12, "O_O_bonds": 0}, "structure_from_the_learned_potentials": {"cell_angstrom": [10.5, 10.5, 29.0], "elements": "O O Si O O O O O O O Si O O O Si Si O O Si Si O O Si Si O O Si O Si Si O Si Si Si Si Si O Si Si O Si O Si O O O O O Si O O O O O O Si O O O O O O O Si O O Si O O O O O Hf O O Hf O O O O O Hf Hf Hf O Hf O O O O Hf O O O Hf O O Hf Hf O O O O O O O Hf O O O Hf Hf Hf O O O O O O O O Hf O O O Hf Hf Hf O Hf O Hf O O Hf O O O O Hf Hf Hf O O Ca Li Ca Ca O O O Ca O O Ca O O Li Ca", "tags": "010111010010110100001001011111000111000000000101000011110111110111111000211212212211112222212211112211211212211121122121221121121222211211221221111111111111111", "positions_angstrom": [[8.918, 8.432, 8.668], [3.053, 0.06, 12.539], [9.775, 1.052, 7.435], [7.953, 10.261, 10.43], [9.718, 8.286, 11.1], [5.528, 0.665, 11.417], [4.837, 8.443, 8.266], [5.915, 6.474, 12.648], [6.283, 1.078, 8.882], [0.777, 1.049, 6.848], [6.4, 8.024, 12.267], [5.702, 6.305, 5.838], [0.699, 0.28, 11.255], [5.013, 6.504, 10.219], [7.134, 6.383, 6.71], [1.415, 10.227, 12.59], [3.78, 4.45, 5.583], [2.109, 9.531, 5.723], [1.842, 8.138, 6.564], [5.511, 2.351, 8.237], [7.261, 8.541, 13.469], [2.535, 3.349, 7.537], [4.111, 5.93, 6.234], [8.665, 3.493, 10.788], [6.579, 3.515, 8.014], [9.971, 6.888, 13.416], [0.399, 1.48, 10.246], [1.364, 8.579, 12.49], [0.168, 7.457, 12.116], [8.458, 8.711, 10.206], [4.159, 5.885, 7.858], [8.142, 3.76, 7.736], [2.794, 3.078, 9.106], [2.453, 3.955, 14.126], [2.118, 5.157, 11.375], [7.362, 2.368, 15.739], [8.94, 2.442, 7.135], [2.239, 0.499, 6.421], [9.228, 8.556, 7.078], [8.087, 7.658, 6.308], [5.133, 6.892, 8.701], [8.111, 5.044, 6.711], [3.501, 2.99, 6.272], [4.367, 2.756, 9.306], [4.866, 2.257, 6.762], [10.127, 2.701, 10.992], [2.849, 6.98, 5.915], [3.391, 6.008, 11.947], [3.508, 9.333, 8.596], [3.264, 0.193, 7.702], [6.653, 6.576, 8.253], [2.259, 8.384, 8.133], [7.154, 7.94, 10.815], [0.916, 6.234, 11.29], [1.846, 4.044, 12.529], [4.26, 10.098, 11.549], [0.204, 7.961, 6.621], [2.418, 4.43, 9.965], [7.493, 2.304, 10.946], [5.265, 4.118, 11.65], [4.911, 8.747, 12.148], [3.672, 2.895, 14.274], [8.663, 4.085, 9.247], [6.845, 0.921, 10.4], [3.572, 9.792, 10.126], [8.642, 4.47, 12.03], [4.962, 5.633, 11.575], [1.833, 1.924, 9.662], [1.007, 3.298, 14.714], [9.102, 10.183, 6.826], [2.8, 1.732, 5.49], [9.939, 0.973, 9.055], [10.366, 7.982, 23.083], [3.294, 10.268, 17.988], [4.47, 8.905, 15.305], [6.866, 2.734, 23.086], [10.375, 5.188, 17.812], [1.619, 4.027, 23.458], [3.366, 1.259, 21.696], [1.536, 5.187, 19.866], [10.364, 9.234, 21.5], [3.366, 2.733, 23.084], [2.812, 9.232, 16.241], [10.38, 9.013, 19.343], [0.039, 7.725, 17.725], [8.765, 6.533, 17.752], [8.616, 1.588, 23.51], [3.366, 6.51, 21.698], [6.867, 6.509, 21.698], [8.615, 9.277, 23.458], [8.616, 5.397, 21.985], [8.658, 10.45, 19.836], [10.367, 6.511, 21.694], [1.615, 1.586, 23.508], [0.376, 1.627, 15.448], [8.663, 2.626, 19.405], [0.682, 0.424, 13.844], [10.359, 3.798, 19.315], [3.366, 7.983, 23.085], [5.116, 1.587, 23.509], [1.663, 7.876, 19.694], [7.029, 5.402, 17.795], [10.366, 1.26, 21.697], [2.046, 0.828, 16.183], [5.319, 7.926, 19.037], [5.117, 6.837, 23.51], [3.232, 3.891, 19.362], [6.865, 9.232, 21.501], [10.365, 3.984, 21.503], [7.134, 2.622, 17.38], [6.808, 9.265, 19.364], [8.733, 1.101, 18.055], [6.868, 7.982, 23.085], [8.311, 7.15, 15.97], [0.119, 2.366, 17.554], [5.112, 4.028, 23.458], [8.613, 4.029, 23.46], [3.494, 2.366, 18.16], [6.866, 1.26, 21.698], [5.128, 10.331, 19.929], [8.618, 6.836, 23.51], [5.116, 0.146, 21.985], [7.37, 3.641, 14.768], [1.564, 10.397, 19.893], [3.366, 3.983, 21.5], [1.765, 1.191, 18.35], [7.067, 4.014, 19.193], [1.615, 0.147, 21.982], [5.152, 4.639, 19.675], [5.116, 5.397, 21.986], [5.115, 9.277, 23.458], [8.615, 0.148, 21.985], [6.866, 3.982, 21.502], [8.447, 7.957, 19.173], [3.544, 8.942, 19.417], [1.614, 9.278, 23.456], [1.578, 8.229, 15.222], [8.65, 5.144, 19.822], [3.366, 9.232, 21.501], [10.366, 2.733, 23.086], [1.567, 6.466, 18.228], [1.615, 5.397, 21.986], [1.615, 6.837, 23.51], [1.514, 2.675, 19.718], [5.752, 2.682, 13.164], [10.28, 7.675, 15.128], [4.224, 1.815, 16.158], [3.176, 7.388, 13.816], [10.434, 10.422, 17.876], [8.804, 1.476, 15.808], [3.074, 5.123, 17.824], [6.754, 9.433, 15.439], [3.096, 7.74, 17.611], [2.813, 5.394, 14.678], [4.939, 6.287, 17.551], [7.252, 10.222, 17.641], [6.23, 1.322, 15.174], [10.411, 3.876, 12.714], [8.025, 5.847, 13.928]]}, "structure_after_r2SCAN": {"cell_angstrom": [10.5, 10.5, 29.0], "elements": "O O Si O O O O O O O Si O O O Si Si O O Si Si O O Si Si O O Si O Si Si O Si Si Si Si Si O Si Si O Si O Si O O O O O Si O O O O O O Si O O O O O O O Si O O Si O O O O O Hf O O Hf O O O O O Hf Hf Hf O Hf O O O O Hf O O O Hf O O Hf Hf O O O O O O O Hf O O O Hf Hf Hf O O O O O O O O Hf O O O Hf Hf Hf O Hf O Hf O O Hf O O O O Hf Hf Hf O O Ca Li Ca Ca O O O Ca O O Ca O O Li Ca", "tags": "010111010010110100001001011111000111000000000101000011110111110111111000211212212211112222212211112211211212211121122121221121121222211211221221111111111111111", "positions_angstrom": [[8.918, 8.432, 8.668], [3.087, 0.037, 12.522], [9.775, 1.052, 7.435], [7.936, 10.216, 10.434], [9.723, 8.254, 11.101], [5.547, 0.67, 11.406], [4.837, 8.443, 8.266], [5.893, 6.435, 12.638], [6.283, 1.078, 8.882], [0.777, 1.049, 6.848], [6.431, 7.96, 12.246], [5.702, 6.305, 5.838], [0.727, 0.246, 11.223], [4.998, 6.522, 10.217], [7.134, 6.383, 6.71], [1.461, 10.162, 12.54], [3.78, 4.45, 5.583], [2.109, 9.531, 5.723], [1.842, 8.138, 6.564], [5.511, 2.351, 8.237], [7.357, 8.406, 13.428], [2.535, 3.349, 7.537], [4.111, 5.93, 6.234], [8.688, 3.47, 10.775], [6.579, 3.515, 8.014], [10.095, 6.823, 13.39], [0.421, 1.46, 10.237], [1.438, 8.525, 12.378], [0.219, 7.42, 12.069], [8.464, 8.675, 10.209], [4.159, 5.885, 7.858], [8.142, 3.76, 7.736], [2.794, 3.078, 9.106], [2.513, 3.902, 14.072], [2.113, 5.118, 11.349], [7.53, 2.238, 15.681], [8.94, 2.442, 7.135], [2.239, 0.499, 6.421], [9.228, 8.556, 7.078], [8.087, 7.658, 6.308], [5.133, 6.892, 8.701], [8.111, 5.044, 6.711], [3.501, 2.99, 6.272], [4.367, 2.756, 9.306], [4.866, 2.257, 6.762], [10.153, 2.686, 10.977], [2.849, 6.98, 5.915], [3.413, 5.914, 11.921], [3.508, 9.333, 8.596], [3.264, 0.193, 7.702], [6.653, 6.576, 8.253], [2.259, 8.384, 8.133], [7.172, 7.867, 10.788], [0.938, 6.212, 11.205], [1.837, 4.001, 12.495], [4.298, 10.088, 11.54], [0.204, 7.961, 6.621], [2.404, 4.422, 9.931], [7.537, 2.267, 10.936], [5.365, 4.092, 11.558], [4.979, 8.744, 12.117], [3.789, 2.899, 14.165], [8.663, 4.085, 9.247], [6.859, 0.901, 10.391], [3.591, 9.784, 10.124], [8.661, 4.435, 12.024], [4.985, 5.59, 11.534], [1.85, 1.907, 9.65], [1.134, 3.163, 14.692], [9.102, 10.183, 6.826], [2.8, 1.732, 5.49], [9.939, 0.973, 9.055], [10.624, 7.679, 22.96], [3.526, 10.056, 17.898], [4.599, 8.883, 15.131], [7.123, 2.431, 22.962], [10.631, 4.933, 17.681], [1.876, 3.724, 23.334], [3.623, 0.956, 21.573], [1.791, 4.918, 19.725], [10.622, 8.93, 21.376], [3.624, 2.43, 22.96], [2.988, 9.072, 16.159], [10.63, 8.75, 19.212], [0.289, 7.48, 17.587], [9.017, 6.269, 17.658], [8.874, 1.285, 23.387], [3.623, 6.207, 21.575], [7.125, 6.206, 21.574], [8.872, 8.974, 23.334], [8.874, 5.094, 21.862], [8.9, 10.176, 19.714], [10.624, 6.208, 21.571], [1.872, 1.283, 23.385], [0.532, 1.485, 15.425], [8.903, 2.362, 19.315], [0.716, 0.306, 13.801], [10.608, 3.545, 19.2], [3.624, 7.68, 22.962], [5.373, 1.284, 23.386], [1.918, 7.599, 19.552], [7.285, 5.149, 17.705], [10.623, 0.957, 21.574], [2.227, 0.65, 16.082], [5.564, 7.661, 18.918], [5.374, 6.534, 23.386], [3.482, 3.635, 19.24], [7.123, 8.929, 21.378], [10.623, 3.681, 21.38], [7.312, 2.412, 17.326], [7.055, 8.986, 19.255], [8.942, 0.85, 17.975], [7.125, 7.679, 22.961], [8.506, 6.943, 15.912], [0.331, 2.144, 17.484], [5.369, 3.724, 23.335], [8.87, 3.726, 23.336], [3.72, 2.126, 18.024], [7.124, 0.957, 21.574], [5.382, 10.055, 19.803], [8.876, 6.533, 23.387], [5.373, -0.157, 21.861], [7.523, 3.549, 14.752], [1.801, 10.113, 19.766], [3.623, 3.68, 21.376], [1.994, 0.951, 18.266], [7.313, 3.754, 19.092], [1.872, -0.156, 21.859], [5.397, 4.39, 19.56], [5.373, 5.094, 21.862], [5.373, 8.974, 23.335], [8.872, -0.155, 21.861], [7.123, 3.679, 21.378], [8.704, 7.694, 19.063], [3.791, 8.684, 19.286], [1.872, 8.974, 23.332], [1.714, 8.184, 15.091], [8.921, 4.876, 19.695], [3.624, 8.928, 21.377], [10.624, 2.43, 22.962], [1.829, 6.208, 18.078], [1.873, 5.094, 21.862], [1.872, 6.534, 23.386], [1.766, 2.41, 19.623], [5.9, 2.706, 13.121], [10.442, 7.553, 15.143], [4.331, 1.654, 15.974], [3.253, 7.311, 13.733], [10.65, 10.188, 17.75], [8.956, 1.33, 15.723], [3.342, 4.871, 17.7], [6.866, 9.382, 15.352], [3.35, 7.511, 17.447], [2.802, 5.351, 14.639], [5.214, 6.014, 17.471], [7.464, 9.988, 17.536], [6.38, 1.236, 15.07], [10.421, 3.776, 12.719], [8.142, 5.827, 13.903]]}, "run_times": ["melt and quench of 2 cells with the learned potential PET-MAD, 64 runs (159 atoms): 1,928 to 5,851 s each on 4 vCPUs (AMD EPYC, Intel Xeon).", "r²SCAN relaxation, 124 runs (159 atoms): 124 to 1,254 s each on 16 vCPUs (AMD EPYC, Intel Xeon).", "HSE06 single point, 4 runs (159 atoms): 362 to 1,818 s each on 16 vCPUs (AMD EPYC, Intel Xeon)."]}